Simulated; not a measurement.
{"formula": "CaAgSb", "space_group": "Pnma", "property": "quasiparticle band gap", "method": {"name": "G₀W₀ from HSE06 with the DFT code's correction for the incomplete basis, without phonons or spin–orbit coupling, but for the values that name the coupling", "program": "The DFT code, with the basis correction from", "known_error": "In our tests on 27 compounds of Ag, G₀W₀ from HSE06 with the basis correction and the self-energy's diagonal alone missed 14 measured band gaps by 0.3 eV on average (by 11% in the median) and by 0.8 at worst, and was too wide in 13 and too narrow in 1. It lay from 0.01 eV above to 1.25 eV above the 13 measured optical gaps, which excitons can lower, and differed from them by 20% in the median. Spin–orbit coupling was included in 1 of those tests."}, "notes": ["For the gap with spin–orbit coupling, each band edge is moved as the coupling moves it in r²SCAN.", "Coordinates of k are in the reciprocal axes of the conventional cell.", "The remaining notes are on the crystal's structure and ground state.", "A real form can lie above another if it is made at high pressure or temperature. DFT can also misrank two forms, as r²SCAN puts rutile above anatase, and hcp Co above bcc."], "values": {"band_gap_eV": 0.74, "gap_type": "indirect", "valence_top_at": "Γ", "conduction_bottom_at": "zone-boundary point k = (0, 0.5, 0.5)", "least_direct_gap_eV": 1.01, "least_direct_gap_at": "near k = (0, 0, 0.06)", "numerical_error_eV": 0.25, "quasiparticle_weight_at_valence_top": 0.79, "quasiparticle_weight_at_conduction_bottom": 0.78, "gap_between_the_same_states_in_HSE06_eV": 0.42, "gap_between_the_same_states_with_bare_exchange_eV": null, "band_gap_with_spin_orbit_eV": 0.67, "least_direct_gap_with_spin_orbit_eV": 0.94}, "structure": {"cell": {"a": 7.713, "b": 4.586, "c": 8.47}, "sites": [["Ca", "4c", 0.0223, 0.25, 0.1932], ["Ag", "4c", 0.1382, 0.25, 0.5634], ["Sb", "4c", 0.2566, 0.25, 0.8847]], "relaxed_in": "r²SCAN", "starting_structure": "a measured one from the Crystallography Open Database"}, "ground_state": {"method": "r²SCAN", "program": "dft", "energy_above_hull_meV_per_atom": 7, "band_gap_eV": 0.18, "band_gap_with_spin_orbit_eV": 0.11, "magnetic_order": "none"}, "notes_on_the_results": {"notes": ["On 54 k-points, with the screening and the empty bands cut off at 100 eV, G₀W₀'s gap is an unconverged 0.51 eV between the final edge states. Extrapolating the mesh, from 18 and 54 points, changes that by +0.02 eV. The DFT code's own correction for the incomplete basis, taken from two further runs on that finer mesh, one without it and one with it and with the program's own choice of bands and screening cutoff, changes it by +0.20 eV. An edge lies between the mesh's points, where the correction is interpolated. The numerical error is about ±0.25 eV, mostly from the basis. The basis's share of that error isn't measured for this crystal, but is taken as 40% of the correction, and at least 0.25 eV.", "An edge lies at a k-point that only the coarser mesh has, so the gap with bare exchange isn't given.", "The compact d levels of Ag converge very slowly with the basis in GW, so where they form a band edge, the gap rests on the DFT code's correction for that basis, and may be off by a few tenths of an eV.", "As is usual, this G₀W₀ takes only the self-energy's diagonal, and linearises the quasiparticle equation. The weights Z are from the runs without the basis correction.", "The DFT code gives the quasiparticle levels and their correction for the basis, and our own scripts extrapolate them in k-points and interpolate them onto a denser mesh of k-points.", "The remaining notes are on the crystal's structure and ground state.", "The crystal lies 7 meV per atom above another structure of this formula, one built by analogy with a form of CaAgAs, in space group P-62m."]}, "run_times": {"this_property": ["G₀W₀@HSE06 quasiparticle energies with their ground state (12 atoms, 18 k-points, 768 bands, 100 eV screening cutoff): 47 s on 16 vCPUs (AMD EPYC).", "G₀W₀@HSE06 quasiparticle energies with their ground state (12 atoms, 54 k-points, 768 bands, 100 eV screening cutoff): 55 s on 60 vCPUs (Intel Xeon).", "r²SCAN single point with band energies, 2 runs (12 atoms, 90 k-points): 12 s (bands at 17 k-points) and 12 s (bands at 1 k-point) on 4 vCPUs (AMD EPYC).", "G₀W₀@HSE06 quasiparticle energies without the basis correction, with their ground state (12 atoms, 54 k-points, 768 bands, 100 eV screening cutoff): 8.2 min on 4 vCPUs (Intel Xeon).", "G₀W₀@HSE06 quasiparticle energies with the basis correction, with their ground state (12 atoms, 54 k-points, 481 bands, 100 eV screening cutoff): 7.6 min on 4 vCPUs (Intel Xeon).", "r²SCAN+SOC single point with band energies (12 atoms, 54 k-points, with a search for the band edges over many further k-points): 17 s on 16 vCPUs (AMD EPYC).", "Together these used 2.3 vCPU-hours."]}}